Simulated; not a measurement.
{"formula": "C6H10N2Na2O10S2Zn", "space_group": "P2_1/c", "property": "orbital make-up of the electronic states", "method": {"name": "r²SCAN+rVV10, with Löwdin's projections of the states", "program": "our DFT code", "known_error": "In our tests on 61 crystals, our DFT code and VASP agreed within 0.05 eV on a centre and 1 point on a share nine times in ten, but another choice of orbitals often changes a share by 10 to 60% of itself, and typically moves a centre by 0.1 eV, or by 0.3 for an early metal's d and 0.7 for a metal's p."}, "notes": ["Our DFT code projects the states on free atoms' orbitals, made orthogonal by Löwdin's method, and our own script averages over energy, so counts and shares are approximate.", "A shell's centre is the mean energy of the middle 80% of its filled states, over all its element's atoms, and its marks are the means around their 10% and 90% points. Its count includes its share of the bonds, so a formally empty shell has one too.", "What a shell has below the lowest energy that is counted, as in the 2s bands of N, O and F, is left out, so its count can be short.", "In our tests against measurement (in arXiv:1505.05245 and arXiv:2007.11150), r²SCAN put the d states of Zn and Cd 1.6 to 3.2 eV too high.", "Energies are from the valence-band top, and states are counted down to −12 eV, or −17 for Zn 3d. A shell may have gaps between its marks, so its centre is a mean and needn't be a level. Weight in a distant band can pull a mark far out, and the centre too.", "The shares of the highest filled and the lowest empty state are means over any states that are degenerate with them. Those within 0.3 eV can differ, since a flatter band nearby can outweigh that state.", "The rest of the states lies in shells that aren't named, such as most elements' outer s, or in no orbital, as between the atoms. At the lowest empty state it is so large that the named shells are a poor description. Most metals' empty p shells aren't projected on, so their neighbours' counts and shares take in part of that weight.", "The remaining notes are on the crystal's structure and ground state.", "The gap in r²SCAN+rVV10 is typically 20 to 30% too narrow, by our tests."], "values": {"filled_shells": {"Zn 3d": {"electrons_per_atom": 10.0, "centre_eV": -3.89, "lower_mark_eV": -5.2, "upper_mark_eV": -2.2}, "C 2p": {"electrons_per_atom": 2.5, "centre_eV": -5.55, "lower_mark_eV": -8.9, "upper_mark_eV": -2.2}, "O 2p": {"electrons_per_atom": 4.9, "centre_eV": -3.53, "lower_mark_eV": -7.2, "upper_mark_eV": -1.1}, "N 2p": {"electrons_per_atom": 4.1, "centre_eV": -5.11, "lower_mark_eV": -8.2, "upper_mark_eV": -1.0}, "H 1s": {"electrons_per_atom": 0.6, "centre_eV": -5.97, "lower_mark_eV": -9.2, "upper_mark_eV": -2.7}, "S 3p": {"electrons_per_atom": 1.4, "centre_eV": -6.92, "lower_mark_eV": -9.1, "upper_mark_eV": -5.2}}, "shares_within_0.3_eV_of_the_valence_band_top_percent": {"O 2p": 50, "N 2p": 23, "Zn 3d": 16, "C 2p": 4, "H 1s": 2, "the rest": 5}, "shares_within_0.3_eV_of_the_conduction_band_bottom_percent": {"C 2p": 42, "O 2p": 28, "H 1s": 8, "S 3p": 1, "N 2p": 1, "the rest": 20}, "shares_of_the_highest_filled_state_percent": {"O 2p": 39, "N 2p": 30, "Zn 3d": 15, "C 2p": 6, "H 1s": 3, "the rest": 7}, "shares_of_the_lowest_empty_state_percent": {"C 2p": 26, "O 2p": 18, "H 1s": 12, "N 2p": 1, "the rest": 43}}, "structure": {"cell": {"a": 13.081, "b": 6.123, "c": 8.432, "beta": 98.59}, "sites": [["Na", "4e", 0.466, 0.1207, 0.3062], ["Zn", "2a", 0, 0, 0], ["C", "4e", 0.0643, 0.6054, 0.2037], ["C", "4e", 0.1638, 0.5098, 0.2996], ["C", "4e", 0.2377, 0.6999, 0.3465], ["O", "4e", 0.0183, 0.0951, 0.2368], ["O", "4e", 0.0745, 0.6919, 0.0725], ["O", "4e", 0.3583, 0.5078, 0.5795], ["O", "4e", 0.3962, 0.0385, 0.8059], ["O", "4e", 0.4299, 0.6911, 0.9421], ["N", "4e", 0.1416, 0.1127, 0.9402], ["H", "4e", 0.1212, 0.2319, 0.4048], ["H", "4e", 0.2051, 0.1161, 0.0258], ["H", "4e", 0.198, 0.0955, 0.7165], ["H", "4e", 0.2098, 0.6983, 0.9376], ["H", "4e", 0.2456, 0.7027, 0.7408], ["S", "4e", 0.3645, 0.6123, 0.425]], "relaxed_in": "r²SCAN+rVV10", "starting_structure": "a measured one from the Crystallography Open Database"}, "ground_state": {"method": "r²SCAN+rVV10", "program": "our DFT code", "energy_above_hull_meV_per_atom": 138, "magnetic_order": "none"}, "run_times": {"this_property": ["Our DFT code, r²SCAN+rVV10 single point with density of states (66 atoms, 36 k-points, 315-point k-mesh for the density of states): 2.5 min on 16 vCPUs (AMD EPYC)."]}}